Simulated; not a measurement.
{"formula": "CsMnBr3", "space_group": "P6_3/mmc", "property": "band gap and magnetic moments under pressure", "method": {"name": "r²SCAN+U+rVV10 (U = 1.7 eV on Mn), from cells of slightly less and more volume with the shape and atoms relaxed, at 0 K", "program": "dft", "known_error": "In our tests of r²SCAN on nine mostly stiff crystals without moments, the gap's dE/d ln V was on average 1.0 eV from the measured one and its dE/dP 7 meV per GPa, though a soft crystal's error per GPa can be many times that, and those tests say nothing of a magnet's slopes."}, "notes": ["The remaining notes are on the crystal's structure and ground state.", "In our tests on five chlorides and bromides, the gap in r²SCAN with a U was up to 1.5 eV too narrow.", "r²SCAN+U+rVV10 can choose the wrong magnetic order, or give one to a crystal that really has none."], "structure": {"cell": {"a": 7.565, "c": 6.441}, "sites": [["Cs", "2c", "1/3", "2/3", 0.25], ["Mn", "2a", 0, 0, 0], ["Br", "6h", 0.8359, 0.6718, 0.25]], "relaxed_in": "r²SCAN+U+rVV10 (U = 1.7 eV on Mn)", "starting_structure": "a measured one from the Crystallography Open Database"}, "values": {"gap_slope_with_pressure_meV_per_GPa": -80.3, "gap_slope_with_log_volume_eV": 1.49, "least_direct_gap_slope_with_log_volume_eV": 1.42, "log_moment_slope_with_log_volume": 0.05, "hydrostatic_bulk_modulus_GPa": 18.6}, "ground_state": {"method": "r²SCAN+U+rVV10", "program": "dft", "energy_above_hull_meV_per_atom": 0, "band_gap_eV": 4.05, "magnetic_order": "antiferromagnetic"}, "notes_on_the_results": {"notes": ["With 2% less and more volume (steps of 0.02 in ln V), and the shape and atoms relaxed, in the same magnetic order, the pressure changes by +0.39 and −0.35 GPa, which is a bulk modulus of 18.6 GPa. Each 1% of volume changes a by 0.36% and c by 0.29%.", "The r²SCAN+U+rVV10 gap changes by −32 meV when squeezed and by +28 meV when stretched, so dE/d ln V is 1.49 eV and dE/dP is −80.3 meV per GPa.", "The least direct gap changes by −30 meV when squeezed and by +27 meV when stretched, so its dE/d ln V is 1.42 eV and its dE/dP is −76.1 meV per GPa.", "The integral of the spin density's size, which is 0.97 μB per atom, changes by −0.11% when squeezed and by +0.10% when stretched, so d ln m/d ln V is 0.05."]}, "run_times": {"this_property": ["r²SCAN+U+rVV10 relaxation in a fixed cell, 6 runs (20 atoms, 64 k-points, spin-polarised): from 13 s (1 step) to 28 s (4 steps) on 16 vCPUs (AMD EPYC), summing to 2.2 min.", "r²SCAN+U+rVV10 single point with band energies, 3 runs (20 atoms, 64 k-points, spin-polarised): from 23 s (bands at 35 k-points) to 27 s (bands at 34 k-points) on 16 vCPUs (AMD EPYC), summing to 74 s.", "Together these used 55 vCPU-minutes."]}}